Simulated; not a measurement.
{"formula": "Nb3S5", "space_group": "P1", "property": "surface energy and work function", "of": {"face": "(2 1 -2)", "terminations": ["NbS5, with 5 Nb at 0.21 Å beneath it as cut", "5 S, with 5 Nb at 1.75 Å beneath it as cut"]}, "method": {"name": "r²SCAN on a slab", "program": "dft", "known_error": "In our r²SCAN tests, work functions were 0.2 eV too low on average and up to 0.7 (37 faces of 16 crystals), and five elements' mean surface energies within 21% of measurement; compounds' are untested."}, "notes": ["Those differ slightly, which adds to the error of any difference between the runs, and can by itself fail a check.", "The surface stress is rough: in our test on one face of a metal, it went from 0.8 to 1.9 N/m with the mesh and the thickness.", "The cut breaks 11.6 Nb–S (2.37 to 2.56 Å) and 10.0 Nb–Nb (3.23 to 3.43 Å) bonds per nm², for the two new faces together.", "The slab's two sides differ, so its energy and stress are their means, and any pair of numbers is in the order of the terminations.", "The slab is bare and stoichiometric. A learned potential (PET-OMat) chose its cut and starting positions, from which r²SCAN relaxed it, with its middle held. A reconstruction may have been missed, and no other thickness was tried."], "caution": "Some of these results are doubtful; see the notes after them.", "values": {"mean_surface_energy_J_per_m2": 1.33, "work_function_eV": [4.16, 6.01], "mean_tensile_surface_stress_averaged_over_directions_N_per_m": 0.5, "outer_atoms_move_out_from_slab_middle_A": [{"S": {"least": 0.11, "greatest": 1.49}, "Nb": -0.13}, {"S": {"least": -0.11, "greatest": -0.01}}]}, "structure": {"cell": {"a": 5.837, "b": 7.149, "c": 7.919, "alpha": 108, "beta": 97.22, "gamma": 105.69}, "sites": [["Nb", "1a", 0, 0, 0], ["Nb", "1a", 0.0749, 0.3158, 0.7797], ["Nb", "1a", 0.198, 0.3944, 0.4002], ["Nb", "1a", 0.4052, 0.7924, 0.7971], ["Nb", "1a", 0.5998, 0.1948, 0.1931], ["Nb", "1a", 0.8027, 0.5901, 0.5963], ["S", "1a", 0.0358, 0.6514, 0.9101], ["S", "1a", 0.1035, 0.9506, 0.6919], ["S", "1a", 0.2344, 0.0426, 0.2971], ["S", "1a", 0.3026, 0.3556, 0.0934], ["S", "1a", 0.4515, 0.4376, 0.7014], ["S", "1a", 0.5008, 0.7468, 0.4949], ["S", "1a", 0.6345, 0.8435, 0.0995], ["S", "1a", 0.7029, 0.1535, 0.8904], ["S", "1a", 0.8197, 0.224, 0.4875], ["S", "1a", 0.9032, 0.5509, 0.2964]], "relaxed_in": "r²SCAN", "starting_structure": "a calculated one from the Materials Project", "slab": {"atoms": 80, "thickness_A": 11.4, "surface_cell": {"a": 9.23, "b": 14.04, "gamma": 89.7}}}, "ground_state": {"method": "r²SCAN", "program": "dft", "energy_above_hull_meV_per_atom": 0, "magnetic_order": "none"}, "notes_on_the_results": {"notes": ["Relaxing forms new Nb–Nb bonds of 2.49 Å in place of severed ones.", "It moves S atoms by up to 2.1 Å, so the values are of a face that has rearranged, and may no longer end as it was cut.", "Another cut of this face gives 1.33 J/m², as the mean of its two sides.", "The remaining notes are on the crystal's structure and ground state.", "The ground state's bands, in r²SCAN, touch or overlap only slightly, and that functional can close a real gap."]}, "run_times": {"this_property": ["The learned potential PET-OMat, first guess at the structure, which DFT may not use (16 atoms): 11 s on 4 vCPUs (Intel Xeon).", "The learned potential PET-OMat, screening and relaxations of candidate slabs, 3 runs (at most 112 atoms): from 74 s (1 face) to 6.1 min (22 faces) on 16 vCPUs (AMD EPYC), summing to 8.7 min.", "r²SCAN relaxation in a fixed cell, 4 runs (cell with vacuum): from 71 s (32 atoms, 35 k-points, 6 steps) to 4.0 min (80 atoms, 15 k-points, 8 steps) on 16 vCPUs (AMD EPYC), summing to 10 min.", "r²SCAN single point, 8 runs: from 64 s (16 atoms, 770 k-points) to 2.9 min (80 atoms, 28 k-points, cell with vacuum) on 16 vCPUs (AMD EPYC), summing to 15 min.", "r²SCAN relaxation in a fixed cell, 2 runs (80 atoms, 12 k-points, cell with vacuum): 46 min (12 steps) and 59 min (15 steps) on 16 vCPUs (AMD EPYC).", "r²SCAN single point, 2 runs (80 atoms, 24 k-points, cell with vacuum): 9.8 to 10 min each on 16 vCPUs (AMD EPYC).", "Together these used 42 vCPU-hours.", "These runs were for 6 cuts of its faces together."]}}